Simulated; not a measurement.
{"formula": "Ir2MoGa", "space_group": "P4/mmm", "property": "electric field gradients and quadrupole couplings", "method": {"name": "r²SCAN", "program": "dft", "known_error": "These runs use's own PAW data, which differ from the ground state's."}, "notes": ["The gradients are for atoms at rest. Vzz is the tensor's principal value of largest size. A coupling is the size of eQVzz/h, for the isotope's tabulated quadrupole moment Q (Stone, IAEA, INDC(NDS)-0833, 2021).", "Spin–orbit coupling is left out, which can move the gradients at and beside Ir. In our tests it moved some heavy elements' by next to nothing, and Bi's in Bi₂Se₃ by over half."], "caution": "Some of these results are doubtful; see the notes after them.", "structure": {"cell": {"a": 2.832, "c": 7.121}, "sites": [["Ir", "2g", 0, 0, 0.2616], ["Mo", "1c", 0.5, 0.5, 0], ["Ga", "1d", 0.5, 0.5, 0.5]], "relaxed_in": "r²SCAN", "starting_structure": "a calculated one from the Alexandria database"}, "values": {"sites": {"Ir": {"Vzz_1e21_V_per_m2": 12.7, "asymmetry": 0.0, "Vzz_axis": "along c", "isotope": "191Ir", "quadrupole_coupling_size_MHz": 251, "highest_NQR_line_MHz": 126}, "Mo": {"Vzz_1e21_V_per_m2": 2.61, "asymmetry": 0.0, "isotope": "95Mo", "quadrupole_coupling_size_MHz": 1.39, "highest_NQR_line_MHz": 0.417}, "Ga": {"Vzz_1e21_V_per_m2": -2.5, "asymmetry": 0.0, "isotope": "69Ga", "quadrupole_coupling_size_MHz": 10.3, "highest_NQR_line_MHz": 5.17}}}, "ground_state": {"method": "r²SCAN", "program": "dft", "energy_above_hull_meV_per_atom": 5, "magnetic_order": "none"}, "notes_on_the_results": {"notes": ["By Löwdin's projections in the DFT code, Ir's d orbitals hold 7.99 electrons, and dxy + dx²−y² − (dxz + dyz)/2 − dz² is −0.04, with z along the axis of Vzz. These counts move charge from anions to cations, so they compare only between sites with like neighbours, and to about 0.03 electron. A positive imbalance makes Vzz more positive, but uneven p orbitals, which aren't counted, often outweigh it.", "The gradient at Ir is less sure than the known error says.", "At Mo and Ga, a coarser mesh of k-points may change the gradient by up to a quarter, or by 0.04 × 10²¹ V/m² where it is small."]}, "run_times": {"this_property": ["r²SCAN single point with electric field gradients (4 atoms, 17,248 k-points): 2.1 min on 4 vCPUs (Intel Xeon).", "r²SCAN single point with electric field gradients on a coarser k-mesh as a check (4 atoms, 6,400 k-points): 15 s on 4 vCPUs (Intel Xeon).", "r²SCAN single point (4 atoms, 3,888 k-points): 26 s on 4 vCPUs (AMD EPYC).", "Together these used 11 vCPU-minutes."]}}